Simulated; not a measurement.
{"formula": "CaAgIn6", "space_group": "P4/mmm", "property": "relaxed structure and formation energy", "method": {"name": "r²SCAN", "program": "dft", "known_error": "On alloys and other crystals with few anions or none in our tests, it missed measured formation enthalpies by 0.05 eV per atom and volumes by 1.5% on average. Its competing phases and elements may have used any of our builds. Put on one zero, their energies agreed within 0.13 meV per atom in nine of ten, but about one magnetic run in fifty ended in another state."}, "notes": ["A learned potential took the relaxation's first steps, and DFT finished it. No distortion of lower symmetry was looked for, except any that an order of spins or orbitals brings, so the crystal may be unstable against one.", "The hull is built from a list of measured and predicted phases of these elements, in the same method. Most of those were relaxed by a learned potential and then loosely by DFT, which in a few left the potential's cell as it was.", "In our tests the cohesive energies of 22 transition metals missed by 0.4 eV per atom on average, and a compound carries its elements' errors in proportion.", "The states at the Fermi level are averaged over about 0.1 eV.", "A label such as In1 counts that element's sites, in the structure's order.", "The formation energy is relative to fcc Ca, fcc Ag and tetragonal In.", "Our list of phases has no other structure of this formula, so none was compared."], "structure": {"cell": {"a": 4.782, "c": 9.298}, "sites": [["Ca", "1a", 0, 0, 0], ["Ag", "1b", 0, 0, 0.5], ["In", "2h", 0.5, 0.5, 0.1473], ["In", "4i", 0, 0.5, 0.3298]], "relaxed_in": "r²SCAN", "before_relaxation": {"source": "a guess, made by putting other elements into a known structure and scaling its cell", "space_group": "P4/mmm", "cell": {"a": 4.94, "c": 8.859}, "sites": [["Ca", "1a", 0, 0, 0], ["Ag", "1b", 0, 0, 0.5], ["In", "2h", 0.5, 0.5, 0.1559], ["In", "4i", 0, 0.5, 0.3322]]}}, "values": {"formation_energy_eV_per_atom": -0.203, "energy_above_hull_meV_per_atom": 44, "cohesive_energy_eV_per_atom": 2.62, "band_gap_eV": 0.0, "states_at_fermi_level_per_eV_per_atom": 0.33, "unenhanced_sommerfeld_coefficient_mJ_per_K2_per_mol_of_atoms": 0.77, "density_g_per_cm3": 6.54, "volume_Å3_per_atom": 26.58, "magnetic_order": "none", "dimensions_of_bonding": 3, "is_polar": false, "nearest_neighbours_Å": {"In–In": 2.74, "Ag–In": 2.87, "Ca–In": 3.65}, "neighbours": {"Ca": "16 In (8 at 3.65 and 8 at 3.89 Å)", "Ag": "8 In at 2.87 Å [cube]", "In1": "5 In (1 at 2.74 and 4 at 2.93 Å) and 4 Ca at 3.65 Å", "In2": "2 Ag at 2.87 Å, 7 In (2 at 2.93, 1 at 3.16 and 4 at 3.38 Å) and 2 Ca at 3.89 Å"}, "lowest_mixture_of_other_formulas": [{"formula": "AgIn2", "space_group": "Fm-3m", "share_of_atoms": 0.375, "formation_energy_eV_per_atom": -0.066, "structure_is_by_analogy": true}, {"formula": "CaIn2", "space_group": "P6_3/mmc", "share_of_atoms": 0.375, "formation_energy_eV_per_atom": -0.594, "structure_is_from": "the Materials Project"}, {"formula": "In", "share_of_atoms": 0.25}], "energy_above_that_mixture_meV_per_atom": 44}, "notes_on_the_results": {"notes": ["The AgIn₂ in the mixture lies 19 meV per atom below a measured form, which is in space group I4/mcm (COD 1509415).", "No moments survive from a start with parallel spins."]}, "run_times": {"relaxation_and_ground_state": ["The learned potential PET-MAD, first guess at the structure, which DFT may not use (8 atoms): 10 s on 4 vCPUs (AMD EPYC).", "r²SCAN single point, 3 runs (8 atoms): from 10 s (75 k-points, spin-polarised) to 18 s (150 k-points, spin-polarised, light settings) on 4 vCPUs (Intel Xeon), summing to 39 s.", "r²SCAN relaxation (8 atoms, 192 k-points, 7 steps): 36 s on 4 vCPUs (Intel Xeon).", "r²SCAN relaxation (8 atoms, 392 k-points, 12 steps): 31 s on 16 vCPUs (Intel Xeon).", "r²SCAN single point with band energies (8 atoms, 192 k-points, bands at 125 k-points): 11 s on 16 vCPUs (Intel Xeon).", "Together these used 17 vCPU-minutes."]}}